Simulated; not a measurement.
{"material": "amorphous SiO₂/largely crystalline HfO₂ with an oxide layer of Sr", "family": "dipole layers between amorphous silica and largely crystalline hafnia", "design": {"dopant": "Sr", "codopant": null, "share": 50}, "added_cations_1e14_per_cm2": {"Sr": 7.26}, "method": "Learned potentials made this structure. NEP89 quenched the two films, and PET-MAD relaxed them, and then, with every mass set to 25 u, melted the middle of the stack at 5000 K, held it at 3200 K for 4.5 ps, cooled it to 1400 K in 9 ps and then to 100 K, and relaxed it. r²SCAN at 500 eV (PAW, Γ point, dipole correction) then relaxed it for up to 12 steps, towards 0.12 eV/Å. Atoms tagged 0 stayed where the potentials put them, and those tagged 2 moved as one body. The undoped stacks' and crystalline oxides' values were calculated beforehand in the DFT code, with the same PAW files. A threshold shift is the vacuum step of a blank, which is the same stack with a layer of HfO₂, less this stack's.", "check_against_measurements": "This method missed its check: for six elements, differences between mean shifts were 0.32 V off, where 0.25 was allowed and predicting no change gives 0.44. That supports a large change's direction, and not its size. The other quantities are unchecked. Measured with Sr alone, in other stacks: the most negative of five caps of unknown dose (Kirsch et al., Applied Physics Letters, 2008), whose shifts were 0.25 to 0.6 V in size (Sivasubramani et al., VLSI Symposium 2007).", "limits": "There is no silicon channel, gate metal or fixed charge, and the layer was put at the interface by hand. The potentials have no explicit long-range electrostatics. PET-MAD's energies favour large dipoles more than r²SCAN's do, so it probably exaggerates differences between layers. The slab's free faces can set its gap. The melt's height is fixed by an assumed volume for each oxide, which the added thickness mostly repeats.", "note": "This is one small glass. Its step scatters from glass to glass by 0.6 to 1.2 V, depending on the layer, so only the mean of many is a prediction. A state's shares are as the DFT code divides it among the atoms, and another division would give other shares.", "zero_of_the_shifts": "The blank only adds HfO₂ to HfO₂, which should shift nothing, yet its vacuum step lies 0.26 ± 0.05 V from that of the stack with no layer, for an unknown cause. So the zero of these shifts is unsure by about that much, and those from the blank were mostly more negative than the measured ones.", "threshold_shift_of_all_cells_V": {"mean": -1.185, "standard_error": 0.085, "cells": 127, "mean_from_the_stack_with_no_layer": -0.909}, "r2SCAN": {"vacuum_step_hafnia_less_silica_eV": -0.488, "slab_gap_eV": 3.509, "highest_filled_state_shares": {"O": 0.93, "Si": 0.0, "Hf": 0.0, "Sr": 0.06}, "lowest_empty_state_shares": {"O": 0.63, "Si": 0.14, "Hf": 0.04, "Sr": 0.19}, "threshold_shift_V": -1.214, "largest_force_left_eV_per_angstrom": 0.117, "dopants": {"Sr": {"effective_coordination_number": 4.75, "oxygen_bond_angstrom": 2.519, "share_of_its_oxygens_on_Si": 0.54, "share_of_its_oxygens_on_Hf": 0.5}}, "Si_O_Si_bridges": 43, "oxygens_on_one_Si": 10, "O_O_bonds": 0}, "structure_from_the_learned_potentials": {"cell_angstrom": [10.5, 10.5, 29.0], "elements": "O O O O O Si Si Si Si O Si Si O O O O O O O O Si Si O O Si Si O O O O Si O O Si Si O O Si O O Si Si Si Si O Si O O O O O O Si Si O O O Si O O O O O Si O O O O O Si O O Hf O Hf Hf Hf Hf O O O O O O O O O O O Hf O O O O O O O O O O O O O O Hf Hf Hf O O O O O Hf Hf Hf O O O O O Hf Hf Hf Hf Hf Hf O Hf O Hf Hf O O O O O Hf Hf O O Hf O O O Sr O Sr Sr Sr O O O Sr Sr Sr O Sr O O O", "tags": "0110100111100100111001010110001111000011111110111000011100000000001110012211112111212112212221211212122112122121212112121221222211221111212221121111111111111111", "positions_angstrom": [[1.5, 6.109, 8.551], [0.029, 0.965, 13.189], [9.789, 9.206, 11.74], [9.453, 1.032, 5.224], [0.403, 6.663, 16.379], [4.208, 8.184, 6.229], [9.647, 2.476, 6.019], [9.133, 6.064, 14.002], [8.642, 8.652, 12.688], [4.054, 9.69, 10.809], [8.1, 4.561, 9.405], [3.072, 6.487, 8.418], [7.533, 4.379, 7.92], [8.619, 5.53, 12.537], [8.498, 3.562, 5.606], [2.8, 2.696, 7.543], [2.314, 1.577, 9.838], [8.164, 1.632, 12.155], [7.443, 7.78, 11.991], [9.347, 2.106, 7.582], [7.524, 4.675, 6.334], [8.95, 0.995, 13.422], [7.769, 8.031, 7.663], [3.816, 4.148, 13.058], [6.704, 9.218, 7.693], [10.457, 6.501, 8.793], [10.132, 7.679, 9.849], [3.265, 4.152, 5.459], [8.193, 6.123, 5.95], [9.105, 8.671, 5.423], [0.926, 5.352, 15.581], [3.213, 1.406, 14.455], [9.509, 0.039, 9.629], [7.044, 2.163, 11.16], [9.963, 10.041, 5.735], [0.976, 9.902, 5.216], [5.645, 8.907, 6.508], [2.952, 1.328, 8.408], [6.217, 0.861, 10.609], [0.695, 3.827, 16.147], [7.283, 6.142, 11.833], [2.882, 8.499, 10.842], [10.379, 9.251, 10.241], [5.411, 4.097, 13.104], [9.34, 7.707, 13.823], [2.338, 2.895, 5.986], [8.532, 1.67, 14.804], [3.298, 7.101, 9.983], [7.279, 5.661, 10.287], [3.351, 7.867, 7.582], [0.69, 3.065, 5.854], [9.98, 10.101, 7.358], [4.397, 5.188, 6.097], [5.161, 10.397, 9.813], [5.95, 9.163, 9.129], [5.947, 3.01, 11.984], [5.934, 4.643, 5.894], [2.359, 10.478, 5.831], [3.961, 5.355, 7.665], [3.424, 9.337, 5.409], [2.252, 0.192, 7.463], [2.692, 1.472, 5.236], [4.458, 0.77, 8.671], [8.807, 7.499, 6.556], [10.143, 7.243, 7.419], [4.354, 6.725, 5.482], [1.52, 9.328, 10.292], [9.631, 5.164, 9.248], [7.845, 3.089, 10.076], [9.003, 0.622, 8.139], [7.481, 0.161, 7.709], [2.626, 8.084, 12.356], [3.999, 4.987, 23.355], [5.149, 3.236, 23.78], [8.268, 8.514, 19.653], [5.625, 3.248, 18.607], [0.327, 6.712, 18.48], [0.38, 10.249, 18.31], [10.399, 3.246, 23.784], [1.619, 6.737, 20.134], [6.823, 6.7, 20.128], [1.628, 10.26, 20.054], [2.707, 3.244, 23.731], [4.437, 8.355, 17.935], [5.469, 4.987, 21.966], [9.417, 3.23, 19.904], [1.693, 5.031, 18.22], [5.468, 8.489, 21.964], [10.395, 10.245, 23.779], [5.623, 10.123, 18.126], [7.953, 10.243, 23.729], [7.995, 8.493, 21.772], [5.47, 1.49, 21.961], [6.862, 10.282, 19.855], [2.704, 10.241, 23.726], [9.658, 8.454, 18.146], [1.615, 3.232, 20.095], [2.748, 1.496, 21.772], [9.77, 1.589, 17.972], [2.746, 8.494, 21.767], [7.122, 1.988, 17.967], [5.146, 10.24, 23.776], [5.144, 6.738, 23.779], [6.919, 4.957, 18.134], [5.63, 6.674, 18.496], [1.334, 10.246, 22.253], [3.051, 1.438, 19.596], [7.997, 4.992, 21.774], [10.395, 6.742, 23.78], [6.984, 8.261, 18.086], [7.952, 6.746, 23.73], [6.212, 10.152, 16.276], [6.588, 3.24, 22.254], [8.304, 1.536, 19.55], [1.337, 3.246, 22.256], [4.562, 1.559, 18.024], [9.354, 6.727, 19.933], [7.999, 1.495, 21.773], [9.377, 10.289, 19.772], [7.956, 3.243, 23.731], [3.025, 4.976, 19.676], [3.997, 8.489, 23.352], [9.247, 8.492, 23.357], [8.29, 4.977, 19.678], [6.583, 6.739, 22.255], [9.25, 4.992, 23.358], [2.703, 6.744, 23.722], [4.002, 1.489, 23.355], [4.126, 10.195, 19.699], [0.423, 3.294, 18.439], [6.585, 10.241, 22.254], [0.218, 8.494, 21.967], [4.125, 3.215, 19.968], [6.87, 3.268, 20.181], [1.706, 8.424, 18.167], [4.162, 6.71, 19.881], [9.251, 1.495, 23.358], [3.04, 8.48, 19.644], [0.22, 1.498, 21.968], [2.748, 4.989, 21.769], [1.332, 6.743, 22.251], [9.646, 4.944, 18.121], [0.407, 9.902, 16.319], [0.218, 4.994, 21.965], [2.216, 1.062, 12.08], [1.761, 1.556, 18.032], [3.582, 3.604, 15.571], [2.198, 8.315, 15.827], [2.242, 5.777, 12.6], [8.201, 5.841, 15.237], [4.442, 4.909, 18.002], [5.878, 3.565, 14.577], [8.451, 8.862, 16.035], [5.69, 0.997, 14.453], [0.885, 1.474, 15.392], [2.433, 5.717, 15.111], [8.119, 3.63, 16.144], [8.138, 9.958, 13.527], [5.99, 5.578, 12.617], [0.124, 5.383, 14.094]]}, "structure_after_r2SCAN": {"cell_angstrom": [10.5, 10.5, 29.0], "elements": "O O O O O Si Si Si Si O Si Si O O O O O O O O Si Si O O Si Si O O O O Si O O Si Si O O Si O O Si Si Si Si O Si O O O O O O Si Si O O O Si O O O O O Si O O O O O Si O O Hf O Hf Hf Hf Hf O O O O O O O O O O O Hf O O O O O O O O O O O O O O Hf Hf Hf O O O O O Hf Hf Hf O O O O O Hf Hf Hf Hf Hf Hf O Hf O Hf Hf O O O O O Hf Hf O O Hf O O O Sr O Sr Sr Sr O O O Sr Sr Sr O Sr O O O", "tags": "0110100111100100111001010110001111000011111110111000011100000000001110012211112111212112212221211212122112122121212112121221222211221111212221121111111111111111", "positions_angstrom": [[1.5, 6.109, 8.551], [0.097, 0.976, 13.159], [9.877, 9.248, 11.719], [9.453, 1.032, 5.224], [0.47, 6.586, 16.345], [4.208, 8.184, 6.229], [9.647, 2.476, 6.019], [9.245, 6.042, 13.953], [8.771, 8.643, 12.682], [4.07, 9.685, 10.798], [8.109, 4.558, 9.408], [3.072, 6.487, 8.418], [7.533, 4.379, 7.92], [8.697, 5.492, 12.507], [8.498, 3.562, 5.606], [2.8, 2.696, 7.543], [2.322, 1.575, 9.838], [8.19, 1.54, 12.129], [7.555, 7.774, 12.008], [9.347, 2.106, 7.582], [7.524, 4.675, 6.334], [9.022, 0.981, 13.41], [7.769, 8.031, 7.663], [3.908, 4.148, 13.069], [6.704, 9.218, 7.693], [10.457, 6.503, 8.795], [10.126, 7.684, 9.843], [3.265, 4.152, 5.459], [8.193, 6.123, 5.95], [9.105, 8.671, 5.423], [1.01, 5.285, 15.548], [3.293, 1.361, 14.419], [9.526, 0.045, 9.616], [7.09, 2.159, 11.162], [9.963, 10.041, 5.735], [0.976, 9.902, 5.216], [5.645, 8.907, 6.508], [2.952, 1.328, 8.408], [6.207, 0.898, 10.595], [0.803, 3.758, 16.103], [7.356, 6.141, 11.846], [2.903, 8.492, 10.817], [10.416, 9.258, 10.208], [5.5, 4.111, 13.133], [9.541, 7.663, 13.738], [2.338, 2.895, 5.986], [8.593, 1.705, 14.76], [3.328, 7.09, 9.972], [7.295, 5.655, 10.298], [3.351, 7.867, 7.582], [0.69, 3.065, 5.854], [9.98, 10.101, 7.358], [4.397, 5.188, 6.097], [5.17, 10.409, 9.813], [5.962, 9.172, 9.132], [6.052, 3.046, 12.006], [5.934, 4.643, 5.894], [2.359, 10.478, 5.831], [3.961, 5.355, 7.665], [3.424, 9.337, 5.409], [2.252, 0.192, 7.463], [2.692, 1.472, 5.236], [4.458, 0.77, 8.671], [8.807, 7.499, 6.556], [10.143, 7.243, 7.419], [4.354, 6.725, 5.482], [1.559, 9.303, 10.223], [9.631, 5.163, 9.227], [7.899, 3.084, 10.079], [9.003, 0.622, 8.139], [7.481, 0.161, 7.709], [2.642, 8.09, 12.329], [4.105, 4.892, 23.303], [5.255, 3.14, 23.728], [8.351, 8.42, 19.611], [5.712, 3.149, 18.56], [0.412, 6.619, 18.448], [0.458, 10.147, 18.276], [10.505, 3.15, 23.732], [1.719, 6.643, 20.084], [6.917, 6.604, 20.071], [1.726, 10.169, 19.995], [2.813, 3.148, 23.679], [4.496, 8.25, 17.866], [5.575, 4.892, 21.914], [9.513, 3.142, 19.852], [1.773, 4.943, 18.178], [5.574, 8.393, 21.912], [10.501, 10.149, 23.727], [5.708, 10.009, 18.082], [8.06, 10.148, 23.677], [8.102, 8.397, 21.72], [5.576, 1.395, 21.909], [6.954, 10.197, 19.8], [2.81, 10.145, 23.674], [9.732, 8.359, 18.106], [1.717, 3.136, 20.04], [2.854, 1.4, 21.719], [9.865, 1.486, 17.934], [2.852, 8.399, 21.715], [7.216, 1.914, 17.905], [5.252, 10.144, 23.724], [5.25, 6.642, 23.727], [6.997, 4.877, 18.079], [5.705, 6.577, 18.449], [1.44, 10.15, 22.201], [3.145, 1.345, 19.536], [8.103, 4.896, 21.722], [10.501, 6.646, 23.728], [7.051, 8.168, 18.051], [8.058, 6.65, 23.678], [6.281, 10.023, 16.227], [6.694, 3.144, 22.202], [8.395, 1.446, 19.492], [1.444, 3.15, 22.204], [4.652, 1.457, 17.974], [9.446, 6.631, 19.891], [8.105, 1.399, 21.721], [9.464, 10.193, 19.732], [8.062, 3.148, 23.679], [3.115, 4.877, 19.625], [4.103, 8.393, 23.3], [9.353, 8.397, 23.305], [8.376, 4.888, 19.627], [6.69, 6.644, 22.203], [9.356, 4.896, 23.306], [2.809, 6.649, 23.67], [4.108, 1.394, 23.303], [4.22, 10.093, 19.64], [0.507, 3.196, 18.404], [6.691, 10.145, 22.202], [0.324, 8.399, 21.915], [4.224, 3.115, 19.922], [6.969, 3.171, 20.122], [1.777, 8.323, 18.13], [4.257, 6.614, 19.836], [9.357, 1.399, 23.306], [3.127, 8.381, 19.595], [0.326, 1.403, 21.916], [2.854, 4.894, 21.717], [1.438, 6.648, 22.199], [9.72, 4.852, 18.065], [0.501, 9.809, 16.278], [0.324, 4.898, 21.913], [2.3, 0.989, 12.105], [1.859, 1.479, 17.973], [3.637, 3.548, 15.574], [2.317, 8.24, 15.816], [2.336, 5.754, 12.586], [8.282, 5.92, 15.188], [4.514, 4.808, 17.953], [5.964, 3.574, 14.601], [8.522, 8.642, 16.0], [5.808, 0.977, 14.496], [0.939, 1.398, 15.384], [2.511, 5.672, 15.079], [8.18, 3.667, 16.097], [8.277, 9.917, 13.572], [6.072, 5.605, 12.667], [0.197, 5.294, 14.067]]}, "run_times": ["melt and quench of 2 cells with the learned potential PET-MAD, 64 runs (160 atoms): 2,060 to 5,392 s each on 4 vCPUs (AMD EPYC, Intel Xeon).", "r²SCAN relaxation, 127 runs (160 atoms): 83 to 706 s each on 16 vCPUs (AMD EPYC, Intel Xeon).", "HSE06 single point, 4 runs (160 atoms): 406 to 810 s each on 16 vCPUs (AMD EPYC, Intel Xeon)."]}